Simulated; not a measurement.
{"material": "Tl(0001) on TiO₂-ended SrTiO₃(001) (cubic perovskite structure)", "family": "metal films on oxides and halides", "design": {"metal": "Tl(0001)", "substrate": "SrTiO3(001):TiO2"}, "interface": "Tl(0001) on TiO₂-ended SrTiO₃(001) (cubic perovskite structure)", "metal_structure": "hcp", "model": "A clean film on a clean face, at 0 K. It is strained to a common cell with at least six of its atoms to a layer, and never to a smaller one or a multiple of that, even where the two lattices match, so it usually meets the face at many different sites. The work of adhesion is the work to part them, or twice the metal's surface energy if that is less. The contact angle follows from it by the Young–Dupré equation.", "method": "r²SCAN+rVV10 with PAW at 450 eV, in the DFT code. The learned potential PET-MAD searched for the face's reconstruction and the film's placing, and DFT relaxed the lowest that it found, with the ceramic's lower half held and the film's outer layers rigid. There is no dipole correction. Each material's crystal and surface energy, and an insulator's band edges, were calculated once beforehand, and aren't among this design's timed runs.", "check_against_measurements": {"summary": "The work of adhesion was compared with published wetting, mostly read at second hand (Harding 1970, Ogino 1973, Li 1992, Gladkikh 2015, and others). Nearly all is of liquid drops, whose works were divided by 0.78, the median ratio of the liquids' measured tensions to the calculated surface energies. On 46 pairs, changes were 0.73 J/m² off, against 0.84 for predicting none, but changes of substrate alone were no better than predicting none, and Fe, Co and Ni on silica came out about 1 J/m² too low. So the least change is supported only for a change of metal. A single contact angle, fitted to all pairs, does better, at 0.60. Pairs that reacted in the laboratory were left out, though some are allowed here, such as Ti on MgO. The angle was not scored, and the height and the barrier are unchecked. Three pairs that were found later, on Y₂O₃ and BaTiO₃, were missed by 0.4 to 0.6 J/m², and leave those figures nearly as they are. Only 16 of the listed crystals were compared, so the rest are unchecked, as are films of Sb, Bi and compounds.", "properties": {"work of adhesion": {"bar": "missed, with an error in a change of 0.73 J/m² where at most 0.45 was allowed, and 73% of signs right where 80% were needed", "least_change_taken_as_resolved": "0.8 J/m²"}}, "failed": {"a work of adhesion's change between two substrates": "an error in a change of 0.68 J/m², against a bar of 0.45 and 0.60 for predicting no change"}}, "warnings": ["A barrier below about 1 eV may be no barrier at all, since r²SCAN's Fermi level stops near its own conduction edge, which lies up to 0.8 eV below HSE06's.", "There is no Hubbard U, and no spin unless the metal is a magnet, so electrons that pass to the oxide's cations are poorly described."], "work_of_adhesion_J_per_m2": 0.68, "work_to_part_J_per_m2": 0.68, "work_to_part_before_sides_relax_J_per_m2": 0.81, "work_to_part_by_PET_MAD_J_per_m2": 0.4, "given_back_as_sides_relax_J_per_m2": {"film": 0.04, "ceramic": 0.09}, "contact_angle_degrees": 64, "metal_surface_energy_J_per_m2": 0.47, "ceramic_surface_energy_mean_of_both_faces_J_per_m2": 1.43, "first_layer_above_highest_ceramic_atom_angstrom": 2.71, "first_layer_to_nearest_ceramic_atom": {"Tl–Sr": {"least_angstrom": 4.19, "mean_angstrom": 4.9, "film_atoms": 12, "film_atoms_near_the_least": 2, "near_means_within_angstrom": 0.35}, "Tl–O": {"least_angstrom": 2.7, "mean_angstrom": 2.94, "film_atoms": 12, "film_atoms_near_the_least": 8, "near_means_within_angstrom": 0.35}, "Tl–Ti": {"least_angstrom": 3.22, "mean_angstrom": 3.33, "film_atoms": 12, "film_atoms_near_the_least": 12, "near_means_within_angstrom": 0.35}}, "in_the_top_angstrom_of_a_cell_of_the_bare_face": "2 O and 1 Ti", "area_angstrom2": 121.5, "film_principal_strains": [0.0268, -0.0646], "angle_as_laid_between_film_shortest_in_plane_bond_and_face_shortest_repeat_degrees": 5.7, "k_mesh": [3, 2, 1], "electron_barrier_with_HSE06_edges_eV": 0.17, "ceramic_HSE06_gap_on_its_mesh_eV": 3.36, "barrier_range_over_the_middle_atoms_eV": 0.3, "barrier_definition": "The bulk's HSE06 conduction edge, lined up on the electrostatic potential at the slab's middle atoms, less the slab's r²SCAN+rVV10 Fermi level. The range is the span of those atoms' line-ups. That span is between single sites of a thin, relaxed slab, and isn't the mean's error. In 173 test designs the innermost atoms alone moved the mean by at most about 0.25 eV.", "bulk_HSE06_and_r2SCAN_edges_seconds_on_16_CPUs": 19, "structure_relaxed_by_PET_MAD": {"cell_angstrom": [[3.897, 7.794, 0.0], [-11.691, 7.794, 0.0], [0.0, 0.0, 32.354]], "elements": ["Sr", "Sr", "Sr", "Sr", "Sr", "Sr", "Sr", "Sr", "O", "O", "O", "O", "O", "O", "O", "O", "Ti", "Ti", "Ti", "Ti", "Ti", "Ti", "Ti", "Ti", "O", "O", "O", "O", "O", "O", "O", "O", "O", "O", "O", "O", "O", "O", "O", "O", "Sr", "Sr", "Sr", "Sr", "Sr", "Sr", "Sr", "Sr", "O", "O", "O", "O", "O", "O", "O", "O", "Ti", "Ti", "Ti", "Ti", "Ti", "Ti", "Ti", "Ti", "O", "O", "O", "O", "O", "O", "O", "O", "O", "O", "O", "O", "O", "O", "O", "O", "Sr", "Sr", "Sr", "Sr", "Sr", "Sr", "Sr", "Sr", "O", "O", "O", "O", "O", "O", "O", "O", "Ti", "Ti", "Ti", "Ti", "Ti", "Ti", "Ti", "Ti", "O", "O", "O", "O", "O", "O", "O", "O", "O", "O", "O", "O", "O", "O", "O", "O", "Tl", "Tl", "Tl", "Tl", "Tl", "Tl", "Tl", "Tl", "Tl", "Tl", "Tl", "Tl", "Tl", "Tl", "Tl", "Tl", "Tl", "Tl", "Tl", "Tl", "Tl", "Tl", "Tl", "Tl", "Tl", "Tl", "Tl", "Tl", "Tl", "Tl", "Tl", "Tl", "Tl", "Tl", "Tl", "Tl", "Tl", "Tl", "Tl", "Tl", "Tl", "Tl", "Tl", "Tl", "Tl", "Tl", "Tl", "Tl"], "positions_angstrom": [[-7.793, 7.795, 5.688], [-7.793, 11.692, 5.688], [-3.896, 3.898, 5.688], [-3.896, 7.795, 5.688], [-3.896, 11.692, 5.688], [-11.69, 7.795, 5.688], [0.001, 3.898, 5.688], [0.001, 7.795, 5.688], [-5.846, 9.743, 5.5], [-5.846, 13.64, 5.5], [-1.949, 5.846, 5.5], [-1.949, 9.743, 5.5], [-5.846, 5.846, 5.5], [-9.743, 9.743, 5.5], [1.948, 5.846, 5.5], [-1.949, 1.948, 5.5], [-5.844, 9.743, 7.4], [-5.844, 13.64, 7.4], [-1.947, 5.846, 7.4], [-1.947, 9.743, 7.4], [-5.844, 5.846, 7.4], [-9.741, 9.743, 7.4], [1.95, 5.846, 7.4], [-1.947, 1.949, 7.4], [-7.794, 9.743, 7.446], [-7.794, 13.64, 7.446], [-3.897, 5.846, 7.446], [-3.897, 9.743, 7.446], [-7.794, 5.846, 7.446], [0.0, 1.949, 7.446], [0.0, 5.846, 7.446], [0.0, 9.743, 7.446], [-5.844, 7.794, 7.447], [-5.844, 11.691, 7.447], [-1.947, 3.897, 7.447], [-1.947, 7.794, 7.447], [-5.844, 3.897, 7.447], [-9.741, 7.794, 7.447], [-9.741, 11.691, 7.447], [1.95, 7.794, 7.447], [-7.794, 7.794, 9.417], [-7.794, 11.691, 9.417], [-3.897, 3.897, 9.417], [-3.897, 7.794, 9.417], [-3.897, 11.691, 9.417], [0.0, 0.0, 9.417], [0.0, 3.897, 9.417], [0.0, 7.794, 9.417], [-5.846, 9.743, 9.417], [-5.846, 13.64, 9.417], [-1.949, 5.846, 9.417], [-1.949, 9.743, 9.417], [-5.846, 5.846, 9.417], [-9.743, 9.743, 9.417], [1.948, 5.846, 9.417], [-1.949, 1.948, 9.417], [-5.844, 9.731, 11.303], [-5.843, 13.63, 11.309], [-1.951, 5.837, 11.314], [-1.951, 9.731, 11.307], [-5.844, 5.832, 11.305], [-9.743, 9.737, 11.309], [1.949, 5.838, 11.309], [-1.947, 1.937, 11.312], [-7.788, 9.75, 11.39], [-7.788, 13.65, 11.389], [-3.902, 5.855, 11.371], [-3.899, 9.749, 11.364], [-7.789, 5.852, 11.382], [0.002, 1.955, 11.378], [-0.004, 5.85, 11.396], [-0.004, 9.752, 11.398], [-5.845, 7.799, 11.396], [-5.842, 11.699, 11.385], [-1.951, 3.903, 11.393], [-1.947, 7.801, 11.382], [-5.845, 3.902, 11.384], [-9.735, 7.802, 11.388], [1.955, 3.906, 11.375], [1.947, 7.799, 11.374], [-7.79, 7.773, 13.37], [-7.786, 11.686, 13.369], [-3.87, 3.872, 13.37], [-3.885, 7.771, 13.376], [-3.89, 11.669, 13.371], [-7.775, 15.575, 13.37], [0.018, 3.884, 13.38], [0.022, 7.768, 13.38], [-5.818, 9.766, 13.346], [-5.819, 13.656, 13.349], [-2.009, 5.874, 13.351], [-2.011, 9.754, 13.351], [-5.844, 5.837, 13.361], [-9.746, 9.777, 13.342], [1.949, 5.86, 13.34], [-1.944, 1.939, 13.34], [-5.87, 9.704, 15.16], [-5.815, 13.605, 15.176], [-1.892, 5.779, 15.181], [-1.879, 9.695, 15.169], [-5.818, 5.792, 15.182], [-9.721, 9.701, 15.168], [2.006, 5.808, 15.168], [-1.89, 1.898, 15.169], [-7.803, 9.8, 15.277], [-7.805, 13.682, 15.27], [-3.95, 5.899, 15.398], [-3.947, 9.789, 15.429], [-7.813, 5.884, 15.366], [-0.018, 1.987, 15.278], [-0.043, 5.885, 15.255], [-0.035, 9.766, 15.25], [-5.865, 7.835, 15.306], [-5.843, 11.74, 15.316], [-1.987, 3.924, 15.278], [-2.02, 7.837, 15.345], [-5.9, 3.921, 15.353], [-9.752, 7.85, 15.292], [1.924, 3.949, 15.33], [1.926, 7.827, 15.327], [-3.885, 11.44, 17.471], [-0.045, 15.677, 17.398], [-0.569, 12.526, 18.417], [-6.882, 13.216, 18.46], [-3.22, 17.804, 18.366], [-3.523, 14.615, 18.309], [-9.656, 15.23, 18.218], [-6.104, 19.646, 18.196], [-6.465, 16.397, 18.348], [-12.5, 17.101, 18.458], [-8.869, 21.671, 18.537], [-9.321, 18.495, 18.423], [-2.336, 12.813, 21.265], [-2.643, 9.595, 21.201], [0.936, 14.149, 21.263], [-5.239, 14.759, 21.292], [-5.509, 11.51, 21.204], [-1.923, 16.037, 21.202], [-8.149, 16.699, 21.27], [-8.508, 13.453, 21.31], [-4.884, 17.99, 21.276], [-11.067, 18.68, 21.325], [-11.374, 15.427, 21.302], [-7.8, 19.94, 21.293], [-3.748, 11.321, 24.096], [-0.175, 15.868, 24.096], [-0.5, 12.62, 24.096], [-6.67, 13.27, 24.096], [-3.098, 17.816, 24.096], [-3.423, 14.568, 24.096], [-9.593, 15.218, 24.096], [-6.021, 19.765, 24.096], [-6.346, 16.517, 24.096], [-12.516, 17.166, 24.096], [-8.944, 21.713, 24.096], [-9.268, 18.466, 24.096], [-2.557, 12.836, 26.854], [-2.881, 9.589, 26.854], [0.691, 14.136, 26.854], [-5.48, 14.785, 26.854], [-5.804, 11.537, 26.854], [-2.232, 16.084, 26.854], [-8.402, 16.734, 26.854], [-8.727, 13.486, 26.854], [-5.155, 18.032, 26.854], [-11.325, 18.682, 26.854], [-11.65, 15.434, 26.854], [-8.078, 19.981, 26.854]]}, "structure_relaxed_by_DFT": {"cell_angstrom": [[3.897, 7.794, 0.0], [-11.691, 7.794, 0.0], [0.0, 0.0, 32.354]], "elements": ["Sr", "Sr", "Sr", "Sr", "Sr", "Sr", "Sr", "Sr", "O", "O", "O", "O", "O", "O", "O", "O", "Ti", "Ti", "Ti", "Ti", "Ti", "Ti", "Ti", "Ti", "O", "O", "O", "O", "O", "O", "O", "O", "O", "O", "O", "O", "O", "O", "O", "O", "Sr", "Sr", "Sr", "Sr", "Sr", "Sr", "Sr", "Sr", "O", "O", "O", "O", "O", "O", "O", "O", "Ti", "Ti", "Ti", "Ti", "Ti", "Ti", "Ti", "Ti", "O", "O", "O", "O", "O", "O", "O", "O", "O", "O", "O", "O", "O", "O", "O", "O", "Sr", "Sr", "Sr", "Sr", "Sr", "Sr", "Sr", "Sr", "O", "O", "O", "O", "O", "O", "O", "O", "Ti", "Ti", "Ti", "Ti", "Ti", "Ti", "Ti", "Ti", "O", "O", "O", "O", "O", "O", "O", "O", "O", "O", "O", "O", "O", "O", "O", "O", "Tl", "Tl", "Tl", "Tl", "Tl", "Tl", "Tl", "Tl", "Tl", "Tl", "Tl", "Tl", "Tl", "Tl", "Tl", "Tl", "Tl", "Tl", "Tl", "Tl", "Tl", "Tl", "Tl", "Tl", "Tl", "Tl", "Tl", "Tl", "Tl", "Tl", "Tl", "Tl", "Tl", "Tl", "Tl", "Tl", "Tl", "Tl", "Tl", "Tl", "Tl", "Tl", "Tl", "Tl", "Tl", "Tl", "Tl", "Tl"], "positions_angstrom": [[-7.793, 7.795, 5.688], [-7.793, 11.692, 5.688], [-3.896, 3.898, 5.688], [-3.896, 7.795, 5.688], [-3.896, 11.692, 5.688], [-11.69, 7.795, 5.688], [0.001, 3.898, 5.688], [0.001, 7.795, 5.688], [-5.846, 9.743, 5.5], [-5.846, 13.64, 5.5], [-1.949, 5.846, 5.5], [-1.949, 9.743, 5.5], [-5.846, 5.846, 5.5], [-9.743, 9.743, 5.5], [1.948, 5.846, 5.5], [-1.949, 1.948, 5.5], [-5.844, 9.743, 7.4], [-5.844, 13.64, 7.4], [-1.947, 5.846, 7.4], [-1.947, 9.743, 7.4], [-5.844, 5.846, 7.4], [-9.741, 9.743, 7.4], [1.95, 5.846, 7.4], [-1.947, 1.949, 7.4], [-7.794, 9.743, 7.446], [-7.794, 13.64, 7.446], [-3.897, 5.846, 7.446], [-3.897, 9.743, 7.446], [-7.794, 5.846, 7.446], [0.0, 1.949, 7.446], [0.0, 5.846, 7.446], [0.0, 9.743, 7.446], [-5.844, 7.794, 7.447], [-5.844, 11.691, 7.447], [-1.947, 3.897, 7.447], [-1.947, 7.794, 7.447], [-5.844, 3.897, 7.447], [-9.741, 7.794, 7.447], [-9.741, 11.691, 7.447], [1.95, 7.794, 7.447], [-7.794, 7.794, 9.417], [-7.794, 11.691, 9.417], [-3.897, 3.897, 9.417], [-3.897, 7.794, 9.417], [-3.897, 11.691, 9.417], [0.0, 0.0, 9.417], [0.0, 3.897, 9.417], [0.0, 7.794, 9.417], [-5.846, 9.743, 9.417], [-5.846, 13.64, 9.417], [-1.949, 5.846, 9.417], [-1.949, 9.743, 9.417], [-5.846, 5.846, 9.417], [-9.743, 9.743, 9.417], [1.948, 5.846, 9.417], [-1.949, 1.948, 9.417], [-5.835, 9.739, 11.309], [-5.833, 13.638, 11.312], [-1.937, 5.843, 11.314], [-1.936, 9.739, 11.311], [-5.834, 5.841, 11.31], [-9.729, 9.742, 11.309], [1.961, 5.844, 11.308], [-1.936, 1.945, 11.312], [-7.8, 9.743, 11.374], [-7.8, 13.642, 11.381], [-3.906, 5.846, 11.374], [-3.905, 9.742, 11.374], [-7.8, 5.845, 11.376], [-0.007, 1.948, 11.38], [-0.009, 5.844, 11.385], [-0.009, 9.743, 11.38], [-5.854, 7.794, 11.382], [-5.854, 11.693, 11.381], [-1.957, 3.896, 11.386], [-1.956, 7.795, 11.377], [-5.854, 3.897, 11.378], [-9.749, 7.797, 11.381], [1.942, 3.9, 11.374], [1.939, 7.793, 11.374], [-7.781, 7.778, 13.38], [-7.776, 11.689, 13.377], [-3.881, 3.886, 13.378], [-3.885, 7.782, 13.369], [-3.886, 11.677, 13.371], [-7.775, 15.583, 13.378], [0.015, 3.891, 13.379], [0.013, 7.78, 13.381], [-5.854, 9.754, 13.339], [-5.844, 13.658, 13.344], [-1.988, 5.864, 13.346], [-1.98, 9.751, 13.343], [-5.857, 5.849, 13.348], [-9.747, 9.767, 13.342], [1.936, 5.854, 13.344], [-1.969, 1.939, 13.341], [-5.84, 9.72, 15.165], [-5.816, 13.615, 15.175], [-1.904, 5.808, 15.178], [-1.896, 9.704, 15.171], [-5.81, 5.805, 15.175], [-9.712, 9.716, 15.166], [1.99, 5.83, 15.167], [-1.903, 1.934, 15.168], [-7.819, 9.779, 15.279], [-7.823, 13.66, 15.263], [-3.938, 5.86, 15.332], [-3.938, 9.779, 15.333], [-7.824, 5.897, 15.315], [-0.033, 1.973, 15.254], [-0.041, 5.875, 15.258], [-0.039, 9.757, 15.271], [-5.855, 7.825, 15.296], [-5.852, 11.726, 15.279], [-1.987, 3.913, 15.268], [-2.025, 7.818, 15.302], [-5.906, 3.919, 15.308], [-9.777, 7.831, 15.289], [1.907, 3.924, 15.32], [1.916, 7.813, 15.315], [-3.846, 11.324, 17.651], [-0.079, 15.788, 17.548], [-0.468, 12.631, 18.085], [-6.869, 13.077, 18.206], [-3.238, 17.666, 18.16], [-3.506, 14.52, 17.994], [-9.623, 15.306, 18.032], [-6.077, 19.652, 18.009], [-6.446, 16.293, 18.08], [-12.452, 17.264, 18.22], [-8.846, 21.824, 18.294], [-9.254, 18.606, 18.182], [-2.346, 12.706, 20.933], [-2.685, 9.479, 20.916], [0.897, 14.04, 20.968], [-5.223, 14.64, 20.942], [-5.53, 11.388, 20.921], [-1.938, 15.946, 20.885], [-8.137, 16.638, 20.964], [-8.499, 13.397, 21.008], [-4.91, 17.913, 20.971], [-11.093, 18.583, 21.005], [-11.389, 15.342, 20.998], [-7.808, 19.875, 20.967], [-3.748, 11.371, 23.659], [-0.175, 15.918, 23.659], [-0.5, 12.67, 23.659], [-6.67, 13.32, 23.659], [-3.098, 17.866, 23.659], [-3.423, 14.619, 23.659], [-9.593, 15.268, 23.659], [-6.021, 19.815, 23.659], [-6.346, 16.567, 23.659], [-12.516, 17.217, 23.659], [-8.944, 21.764, 23.659], [-9.268, 18.516, 23.659], [-2.557, 12.887, 26.418], [-2.882, 9.639, 26.418], [0.691, 14.186, 26.418], [-5.48, 14.835, 26.418], [-5.804, 11.588, 26.418], [-2.232, 16.134, 26.418], [-8.402, 16.784, 26.418], [-8.727, 13.536, 26.418], [-5.155, 18.083, 26.418], [-11.325, 18.732, 26.418], [-11.65, 15.485, 26.418], [-8.078, 20.032, 26.418]]}, "run_times": ["search of a film's placings with PET-MAD (168 atoms): 97 s on 16 vCPUs (AMD EPYC).", "r²SCAN+rVV10 relaxation of a slab, 5 runs (48 to 168 atoms): 58 to 1,092 s each on 16 vCPUs (AMD EPYC, Intel Xeon).", "r²SCAN+rVV10 levels of a slab (168 atoms): 163 s on 16 vCPUs (Intel Xeon)."]}